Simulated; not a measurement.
{"formula": "Sc4Co3Pd", "space_group": "P4/mmm", "property": "plasma frequency and Fermi velocity", "method": {"name": "r²SCAN", "program": "The DFT code and BoltzTraP2 26.3.1", "known_error": "In our tests on 28 metals, its plasma frequencies missed the measured ones by 13% in the median and were mostly too high, most of all in the magnets Fe and FeSn, at 1.7 and 2.6 times the measured."}, "notes": ["BoltzTraP2 interpolated the bands from 168 irreducible k-points. The sums over the Fermi surface are at 300 K, without spin–orbit coupling. The plasma frequency is Drude's, unscreened. All electrons are taken to have one mean free path λ, which isn't calculated. Correlations that make electrons heavier are left out.", "These are the figures of the magnetic order that is given, and can change much with that order.", "The remaining notes are on the crystal's structure and ground state.", "r²SCAN puts the magnetic metals Cr, Fe and Co too low in energy beside many of their compounds, so one that has been made can seem unstable, most of all where that element is among its competing phases.", "r²SCAN can give a metal moments that are too large, or that the real one lacks, and can choose the wrong order."], "values": {"plasma_frequency_eV": 4.5, "rms_fermi_velocity_1e5_m_per_s": 5.97, "resistivity_times_mean_free_path_1e-16_ohm_m2": 15.3, "lowest_plasma_frequency_eV": 4.49, "highest_plasma_frequency_eV": 4.5, "resistivity_times_mean_free_path_along_best_axis_1e-16_ohm_m2": 15.3, "resistivity_times_mean_free_path_along_worst_axis_1e-16_ohm_m2": 15.4, "spin_polarisation_of_current_percent": 71}, "structure": {"cell": {"a": 4.508, "c": 6.39}, "sites": [["Sc", "4i", 0, 0.5, 0.2415], ["Co", "1a", 0, 0, 0], ["Co", "1b", 0, 0, 0.5], ["Co", "1c", 0.5, 0.5, 0], ["Pd", "1d", 0.5, 0.5, 0.5]], "relaxed_in": "r²SCAN", "starting_structure": "a calculated one from the Alexandria database"}, "ground_state": {"method": "r²SCAN", "program": "dft", "energy_above_hull_meV_per_atom": 15, "magnetic_order": "ferromagnetic"}, "notes_on_the_results": {"notes": ["The plasma frequency is 4.50 eV in the ab plane and 4.49 along c, with a root mean square of 4.50.", "The resistivity times λ is 15.3 × 10⁻¹⁶ Ω m² in the ab plane and 15.4 along c, with a harmonic mean of 15.3.", "The mean plasma frequency is 4.16 eV for the majority spin and 1.71 eV for the minority spin, which add in squares. In these sums the two spins have 0.26 and 0.10 states per eV and atom, with root-mean-square velocities of 6.47 and 4.35 × 10⁵ m/s. With one relaxation time, the current's spin polarisation is 71%, in favour of the majority spin."]}, "run_times": {"this_property": ["r²SCAN single point with band energies, 3 runs (8 atoms, 640 k-points, spin-polarised): from 12 s (bands at 168 k-points) to 22 s (bands at 320 k-points) on 16 vCPUs (AMD EPYC), summing to 48 s.", "BoltzTraP2, band interpolation and Boltzmann transport, 2 runs (8 atoms): 17 s (10 bands, 63 irreducible k-points) and 17 s (11 bands, 168 irreducible k-points) on 4 vCPUs (Intel Xeon).", "Together these used 15 vCPU-minutes."]}}